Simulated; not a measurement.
{"formula": "Rb2(OH)Br", "space_group": "P2_1/m", "property": "Seebeck coefficient against doping and temperature", "of": {"carriers": "holes"}, "method": {"name": "Boltzmann equation at a constant relaxation time, on HSE06's bands with spin–orbit coupling, as our own script fitted them to its levels and r²SCAN's", "program": "The DFT code and BoltzTraP2 26.3.1", "known_error": "In our only tests with gaps over 1 eV in r²SCAN, on three oxides and TiCoSb, whose gaps reach 2.2 eV, it fell short of all 14 measured coefficients, typically by a third. Our checks add no k-points between the lines that a note describes, so a value can occasionally be off by several times what they show, above all where many bands cross near an edge, as in a supercell."}, "notes": ["Each mass is that of one parabolic band with as many holes and the same conductivity or Seebeck coefficient.", "The values without an axis are for grains of all orientations side by side. In so low a symmetry the axes are the conductivity's principal ones, which are found anew at each doping and temperature.", "While one sign of carrier conducts, the coefficient depends on how the relaxation time changes with energy, and not on its length. The second set of values has scattering in proportion to the density of states, which in doped crystals missed measurements by more, nearly always falling short, and sometimes had the wrong sign.", "Doping only moves the Fermi level in the static crystal's bands, which is crude at 10²¹ per cm³. Phonon drag and polarons are left out, and whether the crystal can be so doped or so heated isn't calculated.", "The remaining notes are on the crystal's structure and ground state.", "The gap in r²SCAN+rVV10 is typically 20 to 30% too narrow, by our tests."], "caution": "Some of these results are doubtful; see the notes after them.", "values": {"net_doping_per_cm3": [1e+18, 1e+19, 1e+20, 1e+21], "seebeck_coefficient_microvolt_per_K": {"300 K": [706, 509, 321, 178], "600 K": [842, 644, 446, 254], "900 K": [874, 676, 477, 279]}, "seebeck_coefficient_with_scattering_by_density_of_states_microvolt_per_K": {"300 K": [568, 370, 179, 21], "600 K": [724, 526, 328, 137], "900 K": [792, 593, 395, 200]}, "seebeck_coefficient_by_axis_microvolt_per_K": {"best conducting": {"300 K": [711, 514, 325, 178], "600 K": [843, 644, 446, 253], "900 K": [873, 675, 476, 278]}, "second": {"300 K": [699, 502, 315, 176], "600 K": [842, 644, 446, 254], "900 K": [876, 677, 479, 281]}, "third": {"300 K": [680, 484, 302, 187], "600 K": [846, 647, 450, 259], "900 K": [877, 679, 480, 282]}}, "conductivity_over_relaxation_time_1e18_per_ohm_m_s": {"300 K": [0.0058, 0.057, 0.53, 3.6], "600 K": [0.0022, 0.021, 0.21, 1.9], "900 K": [0.0014, 0.014, 0.14, 1.3]}, "conductivity_over_relaxation_time_by_axis_1e18_per_ohm_m_s": {"best conducting": {"300 K": [0.011, 0.11, 1.0, 7.3], "600 K": [0.0042, 0.042, 0.42, 3.8], "900 K": [0.0027, 0.027, 0.27, 2.6]}, "second": {"300 K": [0.0053, 0.052, 0.48, 3.2], "600 K": [0.0019, 0.019, 0.19, 1.7], "900 K": [0.0013, 0.013, 0.12, 1.2]}, "third": {"300 K": [0.00082, 0.0081, 0.072, 0.44], "600 K": [0.00029, 0.0029, 0.029, 0.26], "900 K": [0.00019, 0.0019, 0.019, 0.18]}}, "fermi_level_below_the_valence_band_top_eV": {"300 K": [-0.14, -0.08, -0.02, 0.05], "600 K": [-0.39, -0.27, -0.15, -0.03], "900 K": [-0.65, -0.47, -0.29, -0.11]}, "conductivity_mass_in_electron_masses": {"300 K": [4.9, 4.9, 5.3, 7.7], "600 K": [13, 13, 13, 14], "900 K": [20, 20, 20, 21]}, "seebeck_mass_in_electron_masses": {"300 K": [5.2, 5.2, 5.6, 7.9], "600 K": [7.5, 7.5, 7.5, 7.5], "900 K": [6.4, 6.4, 6.3, 6.2]}, "highest_power_factor_over_relaxation_time_1e10_W_per_m_K2_s": {"300 K": 12, "600 K": 13, "900 K": 10}, "doping_at_that_power_factor_per_cm3": {"300 K": 1e+21, "600 K": 1e+21, "900 K": 1e+21}, "seebeck_coefficient_at_that_power_factor_microvolt_per_K": {"300 K": 178, "600 K": 254, "900 K": 279}, "gap_of_these_bands_eV": 5.0}, "structure": {"cell": {"a": 6.848, "b": 4.43, "c": 8.845, "beta": 108.38}, "sites": [["Rb", "2e", 0.207, 0.25, 0.3831], ["Rb", "2e", 0.2175, 0.25, 0.9643], ["O", "2e", 0.808, 0.25, 0.8291], ["H", "2e", 0.6595, 0.25, 0.7886], ["Br", "2e", 0.6764, 0.25, 0.3016]], "relaxed_in": "r²SCAN+rVV10", "starting_structure": "a calculated one from the Materials Project"}, "ground_state": {"method": "r²SCAN+rVV10", "program": "dft", "energy_above_hull_meV_per_atom": 9, "magnetic_order": "none"}, "notes_on_the_results": {"notes": ["The bands are r²SCAN's, corrected by a fit to HSE06's own levels at 48 k-points. Near the edges the fit misses a point that is left out of it by about 6 meV, on average.", "The bands have a gap of 5.00 eV, against a gap of 4.14 eV in r²SCAN with spin–orbit coupling.", "Within 0.3 eV of their top, the valence bands have maxima at the zone-boundary point k = (0.5, 0, 0) (one valley), at the zone-boundary point k = (0.5, 0.5, 0) (one valley, shared by 2 bands, 0.09 eV lower), at the zone-boundary point k = (0.5, 0.5, 0) (one valley, shared by 2 bands, 0.11 eV lower) and at Γ (one valley, 0.14 eV lower). Here k is in the reciprocal axes of the conventional cell. Valleys with a barrier of under 15 meV between them count as one. Where two bands cross, the interpolation can make the crossing look like a valley.", "The sums count the calculated bands' states within 1.2 eV of the band edges, with BoltzTraP2's limit on the Fermi function's argument (fd._FD_XMAX) set to 60. For the second set, our script finds the mean squared velocity at each energy in bins of 0.005 meV, on up to eight randomly shifted k-meshes.", "BoltzTraP2 interpolated the bands from 609 k-points that symmetry leaves distinct, and misses further points near the edges by about 1 meV. The crystal's lattice planes lie up to 8.4 Å apart, so each k-point near a band edge was put on a line of 12 across the zone, at right angles to those planes. As a check, the sums were repeated with lines of half as many, and with a Fourier series that is smoother from one line to the next, each time with other random shifts. That changes the given tables of Seebeck coefficients and conductivities by 4% or less, with a coefficient's size taken as at least 86 μV/K and at most 500.", "The highest power factor is sought among the dopings of 10¹⁷ to 10²¹ per cm³ that give the coefficient the carriers' own sign, and leave the Fermi level within 0.5 eV of the gap. At 300, 600 and 900 K it is still rising at one of those limits."]}, "run_times": {"this_property": ["r²SCAN single point, 2 runs (10 atoms): 7 s (36 k-points) and 13 s (144 k-points) on 4 vCPUs (AMD EPYC).", "r²SCAN single point with band energies (10 atoms, 36 k-points, bands at 96 k-points): 9 s on 16 vCPUs (AMD EPYC).", "r²SCAN single point with band energies (10 atoms, 36 k-points, bands at 37 k-points): 7 s on 4 vCPUs (AMD EPYC).", "r²SCAN+SOC single point with band energies, 6 runs (10 atoms, 36 k-points): from 8 s (bands at 12 k-points) to 38 s (bands at 46 k-points) on 16 vCPUs (Intel Xeon), summing to 1.9 min.", "Gaussian-process model of a hybrid's correction to the bands, 3 runs: 1 to 2 s each on 4 vCPUs (AMD EPYC), summing to 4 s.", "HSE06+SOC single point with band energies, 2 runs (10 atoms, 30 k-points, light settings): 82 s (bands at 16 k-points) and 93 s (bands at 20 k-points) on 16 vCPUs (Intel Xeon).", "r²SCAN+SOC single point with band energies, 3 runs (10 atoms, 36 k-points, bands at 146 k-points): 46 to 53 s each on 16 vCPUs (Intel Xeon), summing to 2.5 min.", "BoltzTraP2, band interpolation and Boltzmann transport, 3 runs (10 atoms, 9 bands): from 27 s (405 irreducible k-points) to 31 s (609 irreducible k-points) on 4 vCPUs (AMD EPYC), summing to 85 s.", "BoltzTraP2, band interpolation and search for valleys (10 atoms, 9 bands, 177 irreducible k-points): 4 s on 4 vCPUs (AMD EPYC).", "Together these used 2.1 vCPU-hours."]}}